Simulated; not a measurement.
{"property": "capture of carriers at a defect's level", "host": "zinc-blende GaAs", "formula": "GaAs", "space_group": "F-43m", "defect": "Ga on a site of As next to Zn on a site of Ga", "symbol": "Ga_As–Zn_Ga", "level": "(0/-1)", "series": ["Capture at the levels of Ga_As–Zn_Ga in zinc-blende GaAs", "Capture at the (0/-1) level of Ga_As in zinc-blende GaAs, alone and with a neighbouring defect", "Capture at the (0/-1) level of Zn_Ga in zinc-blende GaAs, alone and with a neighbouring defect"], "method": "Every value is calculated by DFT, and not measured, in our plane-wave PAW DFT code. Each is under its method's name: the screened hybrid HSE06; DD-r²SCAN, which is r²SCAN with a share of 1/ε∞ = 0.086 of unscreened exact exchange; the middle-range hybrid HISS; or plain r²SCAN, whose gap is too narrow. The cell has 216 sites, on r²SCAN's lattice, with one mean-value k-point and smooth cutoffs centred on 300 eV (HSE06 and HISS) and 360 eV (DD-r²SCAN and r²SCAN). The defect's runs and the band edges take large frozen cores for As. Each charge's start came from a search of many sites, shapes and spins in r²SCAN and HSE06, on an earlier build. HSE06 relaxed those starts. To find two states that a downhill path joins, one charge's structure is then given the other charge and relaxed. Each method relaxed both states at those spins, and followed each along the line through the minima, with closed shells kept unpolarised. Lower electronic states were searched for at both minima's structures, and not at the other points. The points take a looser SCF tolerance than the default, which moved a test's energy by under 0.2 meV. Where the carrier leaves its orbital on the defect, the difference of the two curves is extended as a straight line. Levels have Kumagai and Oba's correction (Phys. Rev. B 89, 195205), and count from that method's own band edges. The ions beyond the cell are added, as a second vibration that a point charge displaces, to the relaxation energies, Huang–Rhys factors, light, barriers and cross-sections. Cross-sections follow Alkauskas, Yan and Van de Walle (Phys. Rev. B 90, 075202), on each method's anharmonic curves. All take HSE06's electron–phonon coupling with the bands within 26 meV of the edge, uncorrected for the cell's charge, and a point charge's Sommerfeld factor at HSE06's harmonic mean mass. That analysis is by our own code. There is no spin–orbit coupling, dispersion term, vibrational entropy or narrowing of the gap by vibrations.", "lab_check": {"result": "This kind missed most of the marks that were set before it was compared with measurements. Only its levels passed. The figures are HSE06's, mostly for Si, Ge and GaN, and no gate oxide or silicon nitride was checked.", "levels": "Passed in HSE06 and DD-r²SCAN, and missed in the other two. 55 of 57 were found, and missed by 0.13 eV on average (10% of the gap), and by up to 0.67. DD-r²SCAN's missed by 0.13, HISS's by 0.18 and r²SCAN's by 0.28. Differences within a host missed by 0.14 eV, which is 90% of their mean size, though those over 0.2 eV had the right sign in 93% of pairs. The only three in oxides (Ga₂O₃ and ZnO) were all about 0.4 eV too shallow (34 to 71% of their depth). HSE06's gaps of GaN and AlN are 8% too narrow, and the other hybrids' 5 to 16% too wide. Oxides' gaps may be further off.", "relaxation_energies": "Missed. 20 were too large by 0.17 eV on average (53% of the measured mean), as an offset and not a factor, and the other hybrids' were larger still. In GaN about 0.07 eV of that comes from how the measured ones are defined. Changes within a host were good to 28%, and those over 0.1 eV had the right sign in 96% of pairs. Ten phonon energies were 37% too low, largely as they leave out the ions beyond the cell.", "light": "Missed. All 16 energies were too low, by 0.45 eV on average (17%; DD-r²SCAN's missed by 12% and HISS's by 11%) and by up to 1.3 in ZnO, though changes over 0.2 eV within a host all had the right sign. Ten widths in GaN were within 11% on average, but their order was unreliable.", "cross_sections": "Missed badly. 30 of 44 got a value. The 16 that release under three times their relaxation energy were off by a median factor of 10, and by up to 10⁵. The other 14 were off by a median factor of about 6,000, and by up to 10¹⁰ or more, nearly all too low, as were all 7 at attractive centres.", "barriers": "Missed. The cross-sections' own had a value for only 11, which missed by 0.02 eV on average, or as much as their size. Of the 16 classical barriers on the curves, 8 were under 0.1 eV, and the rest were 0.12 to 2.3 eV. So a high barrier or a small cross-section here doesn't show that the real capture is slow."}, "known_error": "A random sample, of 69 levels of 25 defects, was repeated in HSE06 in a cell about twice as large, at one k-point. In gaps over 2 eV the levels moved by 0.3% of the gap on average, the relaxation energies by 1.5% of their mean and the barriers by 5% of theirs. In narrower gaps those were 1.3%, 7% and 27%, the last mostly in a few cases. Cross-sections typically moved under twofold, but at worst by over 10⁵ (in Ge). By the later, fuller set of those repeats, about one in nine distances between the minima, and one in seven Huang–Rhys factors, moved by 10% or more. Searching 26 crossings in all coordinates changed their barriers by about 20% of their mean, and lowered 5 by over 0.1 eV. In a small cell, VASP's HSE06 repeated 172 sums of the two relaxation energies to 0.3% of their mean in the wider gaps, and to 0.5% in the narrower. In one more it ended in another electronic state, and was 55% higher. A barrier that rests on an extended curve is rough. Searching 61 defects again, with three times the random moves, found a lower state at 7 of their 183 stable charges (4%).", "definitions": "Q is the mass-weighted distance along the straight line from the higher charge's minimum (x = 0) to the lower's (x = 1). A charge's relaxation energy is its energy at the other's structure above its own minimum. Its phonon energy is from the cell's curvature along Q about that minimum, and its Huang–Rhys factor counts the phonons in its relaxation. A barrier on the curves is the least classical energy at which the two states meet, with the carrier at its band's edge. Tunnelling or a crossing off the line can make a real activation energy far lower, and a repulsive centre's field adds to it. Marcus's is (released − λ)²/4λ, for the mean relaxation energy λ, where the two are within twofold. A capture is inverted if it releases more than the final charge's relaxation energy. Light's energies are vertical ones, between the level and that band's edge. They're given where they lie in the gap and both charges keep the carrier on the defect, and don't show that it glows. A width is at half height, for a Gaussian. It takes one vibration along the line for all those in the cell, and so is narrower than they would give wherever soft and stiff ones both take part. A cross-section is for direct capture by many phonons alone, into one final structure, and is the coefficient over √(3kT/m), with the density-of-states mass. It leaves out capture through excited or hydrogen-like states, other vibrations, Auger capture and light, so a real one can be far larger. The carrier is taken to be in its band, though many oxides trap holes by themselves. A host's atom between the sites, with an empty site beside it, has sometimes just swung aside by about 1 Å, with its bonds whole. A small v is a vacancy.", "notes_with_values_in_HSE06_unless_they_name_another_method": ["Some of these results are doubtful; see the notes after them."], "band_gap_eV": {"HSE06": 1.35, "DD-r²SCAN": 1.35, "HISS": 1.72, "r²SCAN": 0.96}, "level_above_valence_band_eV": {"HSE06": 0.35, "DD-r²SCAN": 0.35, "HISS": 0.43, "r²SCAN": 0.22}, "distance_between_the_minima_u½Å": {"HSE06": 2.29, "DD-r²SCAN": 2.08, "HISS": 2.36, "r²SCAN": 1.74}, "longest_move_of_an_atom_Å": {"HSE06": 0.12, "DD-r²SCAN": 0.11, "HISS": 0.14, "r²SCAN": 0.09}, "part_of_each_relaxation_energy_from_ions_beyond_the_cell_eV": 0.01, "states": [{"charge": 0, "net_spin_μB": 1, "structure_in_HSE06": "One Ga lies on a 4-fold site of As, with 3 Ga at 2.40 to 2.50 Å. One Zn lies 0.39 Å from a 4-fold site of Ga, with 3 As at 2.39 Å. Those two atoms are 3.13 Å apart.", "relaxation_is_a_rough_one_from_an_extended_curve_in": "DD-r²SCAN", "relaxation_energy_eV": {"HSE06": 0.15, "DD-r²SCAN": 0.13, "HISS": 0.19, "r²SCAN": 0.08}, "phonon_energy_meV": {"HSE06": 15, "DD-r²SCAN": 15, "HISS": 17, "r²SCAN": 14}, "Huang_Rhys_factor": {"HSE06": 9.2, "DD-r²SCAN": 7.8, "HISS": 11.0, "r²SCAN": 5.4}}, {"charge": -1, "net_spin_μB": 0, "structure_in_HSE06": "One Ga lies on a 4-fold site of As, with 3 Ga at 2.39 Å. One Zn lies 0.38 Å from a 4-fold site of Ga, with 3 As at 2.39 to 2.40 Å. Those two atoms are 3.11 Å apart.", "relaxation_energy_eV": {"HSE06": 0.2, "DD-r²SCAN": 0.17, "HISS": 0.25, "r²SCAN": 0.12}, "phonon_energy_meV": {"HSE06": 17, "DD-r²SCAN": 18, "HISS": 19, "r²SCAN": 17}, "Huang_Rhys_factor": {"HSE06": 11.0, "DD-r²SCAN": 9.3, "HISS": 13.0, "r²SCAN": 6.6}}], "electron_capture": {"reaction": "Ga_As–Zn_Ga(0) + e⁻ → Ga_As–Zn_Ga(-1)", "centre": "neutral", "energy_released_eV": {"HSE06": 1.0, "DD-r²SCAN": 0.99, "HISS": 1.28, "r²SCAN": 0.74}, "barrier_on_the_curves_eV": {"HSE06": 0.59, "DD-r²SCAN": 0.64, "HISS": 0.82, "r²SCAN": 0.43}, "Marcus's_barrier_eV": {"HSE06": 0.99, "DD-r²SCAN": 1.19, "HISS": 1.27, "r²SCAN": 0.99}, "emitted_light_eV": {"HSE06": 0.8, "DD-r²SCAN": 0.82, "HISS": 1.03, "r²SCAN": 0.62}, "its_width_at_0_K_eV": {"HSE06": 0.15, "DD-r²SCAN": 0.14, "HISS": 0.17, "r²SCAN": 0.12}, "absorbed_light_that_frees_the_carrier_eV": {"HSE06": 1.14, "HISS": 1.47, "r²SCAN": 0.83}, "doubts_on_the_cross_section": "In HSE06 the capture releases over three times its relaxation energy, where one vibration gives far too little, and other routes usually take over. The coupling along the line is very weak, as it is where symmetry forbids it, so other vibrations, or a band just past the edge, may carry the capture.", "direct_multiphonon_cross_section_at_300_K_cm²": {"HSE06": "under 1e-24", "DD-r²SCAN": "under 1e-24", "HISS": "under 1e-24", "r²SCAN": "under 1e-24"}, "in_HSE06": {"coupling_eV_per_u½Å": 0.0, "coupling_taken_at": "Ga_As–Zn_Ga(-1)", "Sommerfeld_factor_at_300_K": 1.0}}, "hole_capture": {"reaction": "Ga_As–Zn_Ga(-1) + h⁺ → Ga_As–Zn_Ga(0)", "centre": "attractive", "energy_released_eV": {"HSE06": 0.35, "DD-r²SCAN": 0.35, "HISS": 0.43, "r²SCAN": 0.22}, "barrier_rests_on_an_extended_curve_in": "HSE06, DD-r²SCAN, HISS and r²SCAN", "barrier_on_the_curves_eV": {"HSE06": 0.11, "DD-r²SCAN": 0.13, "HISS": 0.12, "r²SCAN": 0.08}, "Marcus's_barrier_eV": {"HSE06": 0.05, "DD-r²SCAN": 0.07, "HISS": 0.05, "r²SCAN": 0.03}, "emitted_light_eV": {"HSE06": 0.2, "HISS": 0.24, "r²SCAN": 0.13}, "its_width_at_0_K_eV": {"HSE06": 0.1, "HISS": 0.12, "r²SCAN": 0.08}, "absorbed_light_that_frees_the_carrier_eV": {"HSE06": 0.55, "DD-r²SCAN": 0.53, "HISS": 0.69, "r²SCAN": 0.34}, "direct_multiphonon_cross_section_at_300_K_cm²": {"HSE06": 2.9e-14, "DD-r²SCAN": 1.3e-14, "HISS": 1.7e-14, "r²SCAN": 6.9e-14}, "its_range_among_the_hybrids_in_decades": 0.3, "in_HSE06": {"coupling_eV_per_u½Å": 0.033, "coupling_taken_at": "Ga_As–Zn_Ga(0)", "Sommerfeld_factor_at_300_K": 4.5, "coefficient_at_300_K_cm³_per_s": 4.4e-07, "cross_section_cm²": {"150 K": 1.1e-14, "450 K": 4.7e-14}, "its_activation_energy_near_300_K_eV": 0.04}}, "agreement_between_methods": {"the_level_lies": {"in the gap's lower half": "HSE06, DD-r²SCAN, HISS and r²SCAN"}, "the_lower_barrier_on_the_curves_is": {"the hole's": "HSE06, DD-r²SCAN, HISS and r²SCAN"}, "the_electron's_capture_is": {"inverted": "HSE06, DD-r²SCAN, HISS and r²SCAN"}, "the_hole's_capture_is": {"inverted": "HSE06, DD-r²SCAN, HISS and r²SCAN"}, "range_of_λ_among_the_hybrids_as_percent_of_its_mean": 40}, "atoms_in_HSE06": {"orbital_that_takes_the_carrier": "By Löwdin's projections at x = 0.5 and one k-point, which can make like atoms differ, it has 19% on Ga1 (mostly p), 11% on Ga4 (mostly p), 10% on Ga3 (mostly p), 5% on As7 (mostly p) and 5% on As6 (mostly p), and 20% on the half of the atoms that is furthest from the defect.", "bonds_and_near_distances_that_change_most_Å_from_0_to_-1": ["Ga1–Ga4 2.499 → 2.394", "Ga3–Ga1 2.488 → 2.394", "As5–Ga4 2.472 → 2.507", "As7–Ga6 2.463 → 2.429", "Ga3–As4 2.475 → 2.508", "As6–Ga5 2.462 → 2.429"], "columns": "atom | place at x = 0, in Å from the defect's middle | move to x = 1, in Å | moments at x = 0 and 1, in μB | Bader charges likewise", "nearest_atoms": ["Ga1 | 0.92 -0.92 -0.88 | -0.04 0.03 -0.03 | 0.21 0.00 | 0.07 0.06", "Zn1 | -0.92 0.92 0.88 | 0.01 -0.01 0.00 | 0.00 0.00 | 0.54 0.55", "As1 | -2.11 2.10 -0.82 | 0.01 -0.01 -0.01 | 0.00 0.00 | -0.81 -0.82", "As2 | 0.80 2.09 2.07 | 0.01 0.00 -0.01 | 0.01 0.00 | -0.81 -0.81", "As3 | -2.09 -0.80 2.07 | 0.00 -0.01 -0.01 | 0.01 0.00 | -0.81 -0.81", "Ga2 | 2.14 -2.15 0.77 | -0.03 0.04 -0.04 | 0.01 0.00 | 0.55 0.54", "Ga3 | 2.11 0.79 -2.24 | -0.01 -0.01 0.12 | 0.11 0.00 | 0.57 0.53", "Ga4 | -0.80 -2.12 -2.24 | 0.01 0.01 0.12 | 0.12 0.00 | 0.58 0.53", "As4 | 3.54 -0.72 -3.57 | -0.01 0.03 0.01 | 0.03 0.00 | -0.80 -0.81", "As5 | 0.72 -3.55 -3.57 | -0.04 0.01 0.01 | 0.03 0.00 | -0.80 -0.81", "As6 | 3.56 2.11 -0.75 | 0.05 0.04 -0.01 | 0.06 0.00 | -0.79 -0.82", "As7 | -2.11 -3.56 -0.75 | -0.04 -0.04 -0.01 | 0.06 0.00 | -0.79 -0.82", "Ga5 | 4.98 3.52 -2.18 | 0.03 0.02 0.00 | 0.02 0.00 | 0.81 0.81", "Ga6 | -3.53 -4.99 -2.18 | -0.02 -0.03 0.00 | 0.02 0.00 | 0.81 0.81"]}, "curves_in_HSE06": {"columns": "x | Q in u½Å | the cell's energy in eV above its own minimum, of Ga_As–Zn_Ga(0) | of Ga_As–Zn_Ga(-1). Brackets mark a point that the curve leaves out, as one charge's electrons are changing their state there or before it, and a dash one that wasn't obtained.", "points": ["-4.41 | -10.11 | 2.566 | (4.225)", "-3.16 | -7.25 | 1.381 | 2.743", "-2.05 | -4.69 | 0.595 | 1.560", "-1.01 | -2.31 | 0.145 | 0.710", "0.00 | 0.00 | 0.000 | 0.183", "0.25 | 0.57 | 0.009 | 0.104", "0.50 | 1.15 | 0.034 | 0.047", "0.75 | 1.72 | 0.075 | 0.012", "1.00 | 2.29 | 0.131 | 0.000", "1.86 | 4.27 | (0.420) | 0.144", "2.75 | 6.32 | (0.925) | 0.605", "3.65 | 8.38 | – | 1.400", "4.61 | 10.57 | – | 2.590"]}, "host_crystal": {"primitive_cell_Å": ["2.8340 -2.8341 0.0000", "-2.8340 0.0000 -2.8340", "2.8340 2.8341 0.0000"], "supercell_matrix": [[3, 6, 3], [3, 0, 3], [3, 0, -3]], "nearest_image_Å": 17, "means_over_directions_in_r²SCAN": {"optical_permittivity": 11.67, "static_permittivity": 13.6, "mean_longitudinal_optical_phonon_meV": 36}, "masses_of_one_band_and_valley_in_HSE06": {"electron": {"density_of_states": 0.061, "harmonic_mean": 0.061}, "hole": {"density_of_states": 0.58, "harmonic_mean": 0.13}}}, "notes_on_the_results": {"notes_with_values_in_HSE06_unless_they_name_another_method": ["In r²SCAN part of the carrier's orbital lies far from the defect's middle, so its values may depend on the cell's size.", "In this host bonds that should be equal can come out slightly unequal. "]}, "run_times": ["HSE06 relaxation and search for lower electronic states in our DFT code, 3 runs (216 atoms): 25 to 61 s each on one H100.", "HSE06 in our DFT code: both charges' relaxations, the points of both curves, and the searches for lower electronic states (216 atoms): 221 s on one H100.", "HSE06 relaxation of the perfect supercell, and band edges in the primitive cell, in our DFT code (216 atoms): 13 s on one H200.", "HSE06 electron–phonon couplings with the band edges in our DFT code (216 atoms): 188 s on one H100.", "DD-r²SCAN in our DFT code: both charges' relaxations, the points of both curves, and the searches for lower electronic states (216 atoms): 301 s on one H100.", "DD-r²SCAN relaxation of the perfect supercell, and band edges in the primitive cell, in our DFT code (216 atoms): 17 s on one H100.", "HISS in our DFT code: both charges' relaxations, the points of both curves, and the searches for lower electronic states (216 atoms): 336 s on one H100.", "HISS relaxation of the perfect supercell, and band edges in the primitive cell, in our DFT code (216 atoms): 24 s on one H100.", "r²SCAN in our DFT code: both charges' relaxations, the points of both curves, and the searches for lower electronic states (216 atoms): 2,757 s on 32 vCPUs (Intel Xeon Platinum 8488C).", "r²SCAN relaxation of the perfect supercell, and band edges in the primitive cell, in our DFT code (216 atoms): 34 s on 32 vCPUs (AMD EPYC)."]}